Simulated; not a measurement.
{"formula": "Ba2GdPuO6", "space_group": "Fm-3m", "property": "orbital make-up of the electronic states", "method": {"name": "r²SCAN+U (U = 1 eV on Pu), with Löwdin's projections of the states", "program": "dft", "known_error": "We haven't tested it with a U on an f shell, and without a U another choice of orbitals often changes a share by 10 to 60% of itself, and typically moves a centre by 0.1 eV, or by 0.3 for an early metal's d and 0.7 for a metal's p."}, "notes": ["The DFT code projects the states on free atoms' orbitals, made orthogonal by Löwdin's method, and our own script averages over energy, so counts and shares are approximate.", "A shell's centre is the mean energy of the middle 80% of its filled states, over all its element's atoms, and its marks are the means around their 10% and 90% points. Its count includes its share of the bonds, so a formally empty shell has one too.", "What a shell has below the lowest energy that is counted, as in the 2s bands of N, O and F, is left out, so its count can be short.", "r²SCAN puts Gd's filled 4f states about 3 eV too high, and its empty ones too low.", "Energies are from the valence-band top, and states are counted down to −12 eV, or −17 for Ba 5p. A shell may have gaps between its marks, so its centre is a mean and needn't be a level. Weight in a distant band can pull a mark far out, and the centre too.", "The U lowers the filled states of the shell that it acts on and raises the empty ones, so these figures depend on its size.", "In reality the 5f states of Pu are much changed by spin–orbit coupling and by correlation, which are left out, so their figures are only a rough guide.", "The shares of the highest filled and the lowest empty state are means over any states that are degenerate with them. Those within 0.3 eV can differ, since a flatter band nearby can outweigh that state.", "The rest of the states lies in shells that aren't named, such as most elements' outer s, or in no orbital, as between the atoms. Most metals' empty p shells aren't projected on, so their neighbours' counts and shares take in part of that weight.", "The empty d shell of Ba is projected on for the shares, and not for the counts.", "The d shells of Ba, Gd and Pu are wide enough to take in part of the neighbours' states, so their weight in the filled states can be too high.", "These states are calculated without spin–orbit coupling, which would split Ba 5p and Gd 4f.", "The remaining notes are on the crystal's structure and ground state.", "r²SCAN+U can choose the wrong magnetic order, or give one to a crystal that really has none."], "caution": "The crystal's structure or ground state is in some doubt; see the notes after the results.", "structure": {"cell": {"a": 8.763}, "sites": [["Ba", "8c", 0.25, 0.25, 0.25], ["Gd", "4a", 0, 0, 0], ["Pu", "4b", 0.5, 0.5, 0.5], ["O", "24e", 0.2572, 0, 0]], "relaxed_in": "r²SCAN+U (U = 1 eV on Pu)", "starting_structure": "a guess, made by putting other elements into another crystal's structure, and relaxing or resizing it with learned potentials"}, "values": {"filled_shells": {"Ba 5p": {"electrons_per_atom": 5.9, "centre_eV": -11.9, "lower_mark_eV": -12.0, "upper_mark_eV": -11.8}, "Gd 5d": {"electrons_per_atom": 1.3, "centre_eV": -2.81, "lower_mark_eV": -4.0, "upper_mark_eV": -1.4}, "Gd 4f": {"electrons_per_atom": 7.1, "centre_eV": -2.08, "lower_mark_eV": -2.8, "upper_mark_eV": -1.2}, "Pu 6d": {"electrons_per_atom": 1.7, "centre_eV": -3.21, "lower_mark_eV": -4.6, "upper_mark_eV": -2.5}, "Pu 5f": {"electrons_per_atom": 4.7, "centre_eV": -1.53, "lower_mark_eV": -2.9, "upper_mark_eV": -0.2}, "O 2p": {"electrons_per_atom": 4.9, "centre_eV": -2.17, "lower_mark_eV": -3.5, "upper_mark_eV": -0.8}}, "shares_within_0.3_eV_of_the_valence_band_top_percent": {"Pu 5f": 52, "O 2p": 40, "Ba 5d": 3, "Gd 4f": 1, "Gd 5d": 1, "the rest": 2}, "shares_within_0.3_eV_of_the_conduction_band_bottom_percent": {"Pu 5f": 99, "Ba 5d": 1, "the rest": 1}, "shares_of_the_highest_filled_state_percent": {"O 2p": 49, "Pu 5f": 47, "Gd 4f": 1, "the rest": 3}, "shares_of_the_lowest_empty_state_percent": {"Pu 5f": 98, "Ba 5d": 1, "the rest": 1}}, "ground_state": {"method": "r²SCAN+U", "program": "dft", "energy_above_hull_meV_per_atom": 0, "magnetic_order": "antiferromagnetic"}, "notes_on_the_results": {"notes": ["The highest energy at which Ba 5p holds most of the states is −11.76 eV, and the next band begins 7.80 eV above that.", "The remaining notes are on the crystal's structure and ground state.", "The ground state's moments on plutonium are the spins alone, without the orbital moments that spin–orbit coupling brings. The real moments on plutonium, and their order, may be quite different, or they may vanish.", "The electrons with a U may settle in several states, and this is the lowest that a search found in this cell."]}, "run_times": {"this_property": ["r²SCAN+U single point with density of states, 2 runs (20 atoms, 5×5×5 k-mesh, 11×11×11 k-mesh for the density of states, spin-polarised): 2.4 to 3.4 min each on 16 vCPUs (Intel Xeon).", "Of these, the runs added for the analysis of the shells (methods run: r²SCAN+U) used 54 vCPU-minutes.", "Of these, the runs added for the analysis of the band edges (methods run: r²SCAN+U) used 39 vCPU-minutes.", "A calculation may also rest on runs that weren't added for it."]}}